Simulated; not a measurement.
{"formula": "MgGa2TeO6", "space_group": "C2/c", "property": "surface energy and band edges", "of": {"face": "(1 0 0)", "termination": "Ga, with O at 0.47 Å beneath it as cut"}, "method": {"name": "r²SCAN on a slab, with HSE06 for the band edges that are marked so", "program": "dft", "known_error": "In our tests on ten faces, ionisation energies were on average 0.4 eV off in HSE06 and 0.8 in r²SCAN, and up to 1.1 and 1.7 too low (MgO), and seven faces' affinities 0.3 and 0.4 eV off on average, and up to 0.9 and 1.2; the surface energy is untested."}, "notes": ["The band edges are the crystal's own, and leave out the face's states in the gap.", "The cut breaks 8.4 Ga–O (1.90 Å) bonds per nm², for the two new faces together.", "The slab is bare and stoichiometric. A learned potential (PET-OMat) chose its cut and starting positions, from which r²SCAN relaxed it, with its middle held. A reconstruction may have been missed.", "The values leave out spin–orbit coupling.", "The remaining notes are on the crystal's structure and ground state.", "The gap in r²SCAN is typically 20 to 30% too narrow, by our tests."], "structure": {"cell": {"a": 10.369, "b": 8.609, "c": 5.509, "beta": 103.03}, "sites": [["Mg", "4e", 0, 0.0926, 0.25], ["Ga", "8f", 0.2126, 0.4009, 0.2628], ["Te", "4e", 0, 0.7174, 0.25], ["O", "8f", 0.0994, 0.1075, 0.6406], ["O", "8f", 0.1173, 0.2358, 0.1021], ["O", "8f", 0.1658, 0.4303, 0.559]], "relaxed_in": "r²SCAN", "starting_structure": "a calculated one from the Alexandria database", "slab": {"atoms": 80, "thickness_A": 20.2, "surface_cell": {"a": 5.51, "b": 8.61, "gamma": 90.0}}}, "values": {"surface_energy_J_per_m2": 1.0, "ionisation_energy_eV": 6.13, "electron_affinity_eV": 2.68, "ionisation_energy_hse06_eV": 6.64, "electron_affinity_hse06_eV": 2.37, "gap_at_face_eV": 3.03, "empty_surface_states_below_conduction_bottom_eV": 0.41, "tensile_surface_stress_averaged_over_directions_N_per_m": -0.4, "outer_atoms_move_out_from_slab_middle_A": {"Ga": -0.07}}, "ground_state": {"method": "r²SCAN", "program": "dft", "energy_above_hull_meV_per_atom": 57, "magnetic_order": "none"}, "run_times": {"this_property": ["The learned potential PET-OMat, first guess at the structure, which DFT may not use (20 atoms): 10 s on 4 vCPUs (AMD EPYC).", "The learned potential PET-OMat, screening and relaxations of candidate slabs, 5 runs: from 93 s (at most 128 atoms, 1 face) to 9.5 min (at most 128 atoms, 14 faces) on 16 vCPUs, summing to 21 min.", "r²SCAN relaxation in a fixed cell, 6 runs (cell with vacuum): from 14 s (40 atoms, 9 k-points, 7 steps) to 79 s (60 atoms, 9 k-points, 7 steps) on 16 vCPUs, summing to 3.6 min.", "r²SCAN single point, 8 runs (cell with vacuum): from 10 s (60 atoms, 6 k-points) to 26 s (40 atoms, 12 k-points) on 16 vCPUs, summing to 2.3 min.", "r²SCAN single point, 4 runs: from 15 s (20 atoms, 48 k-points) to 27 s (20 atoms, 60 k-points) on 4 vCPUs (Intel Xeon), summing to 91 s.", "r²SCAN single point with band energies, 3 runs (cell with vacuum): from 44 s (80 atoms, 12 k-points, bands at 22 k-points) to 77 s (100 atoms, 9 k-points, bands at 20 k-points) on 16 vCPUs, summing to 3.0 min.", "r²SCAN single point with band energies, 2 runs (20 atoms, bands at 1 k-point): 15 s (30 k-points) and 18 s (36 k-points) on 4 vCPUs (Intel Xeon).", "HSE06 single point with band energies (20 atoms, 30 k-points, bands at 2 k-points): 12 s on 16 vCPUs (AMD EPYC).", "HSE06 single point, 3 runs (cell with vacuum): from 31 s (40 atoms, 6 k-points) to 2.8 min (60 atoms, 6 k-points) on 16 vCPUs, summing to 5.0 min.", "Together these used 9.4 vCPU-hours.", "These runs were for 3 cuts of its faces together."]}}